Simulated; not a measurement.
{"formula": "Cs2KScF6", "space_group": "Fm-3m", "property": "band gap under pressure", "method": {"name": "r²SCAN, from cells of slightly less and more volume with the shape and atoms relaxed, at 0 K", "program": "dft", "known_error": "In our tests of r²SCAN on nine mostly stiff crystals without moments, the gap's dE/d ln V was on average 1.0 eV from the measured one and its dE/dP 7 meV per GPa, though a soft crystal's error per GPa can be many times that."}, "notes": ["The remaining notes are on the crystal's structure and ground state.", "The gap of a halide in r²SCAN is typically 25 to 35% too narrow, by our tests."], "caution": "Some of these results are doubtful; see the notes after them.", "structure": {"cell": {"a": 9.176}, "sites": [["Cs", "8c", 0.25, 0.25, 0.25], ["K", "4a", 0, 0, 0], ["Sc", "4b", 0.5, 0.5, 0.5], ["F", "24e", 0.2797, 0, 0]], "relaxed_in": "r²SCAN", "starting_structure": "a calculated one from the Materials Project"}, "values": {"gap_slope_with_pressure_meV_per_GPa": null, "gap_slope_with_log_volume_eV": null, "least_direct_gap_slope_with_log_volume_eV": null, "hydrostatic_bulk_modulus_GPa": 38.0}, "ground_state": {"method": "r²SCAN", "program": "dft", "energy_above_hull_meV_per_atom": 0, "band_gap_eV": 7.9, "magnetic_order": "none"}, "notes_on_the_results": {"notes": ["With 2% less and more volume (steps of 0.02 in ln V), and the shape and atoms relaxed, the pressure changes by +0.80 and −0.72 GPa, which is a bulk modulus of 38.0 GPa.", "The r²SCAN gap changes by +43 meV when squeezed and by −71 meV when stretched. Those make no single slope. The squeezed side alone gives a dE/d ln V of −2.17 eV and the stretched side −3.56, and neither counts as a result.", "The least direct gap changes by +43 meV when squeezed and by −71 meV when stretched. Those make no single slope. The squeezed side alone gives a dE/d ln V of −2.17 eV and the stretched side −3.56, and neither counts as a result."]}, "run_times": {"this_property": ["r²SCAN relaxation in a fixed cell, 3 runs (10 atoms, 6×6×6 k-mesh): from 14 s (1 step) to 17 s (3 steps) on 4 vCPUs (Intel Xeon), summing to 48 s.", "r²SCAN single point with band energies, 3 runs (10 atoms, 4×4×4 k-mesh, bands at 22 k-points): 12 to 16 s each on 4 vCPUs (Intel Xeon), summing to 40 s.", "Together these used 5.9 vCPU-minutes."]}}